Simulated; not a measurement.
{"material": "amorphous As₃₆Se₆₄", "family": "selector and phase-change alloys", "design": {"base": "Se", "second": "As", "second_percent": 36, "third": null, "third_percent": 0, "fourth": null, "fourth_percent": 0}, "nominal_atomic_percent": {"As": 36.0, "Se": 64.0}, "method": "One cell of this glass, which learned potentials quenched from the melt and DFT then relaxed. One cell's values scatter about the glass's. The melts were cooled under a load, which was chosen to bring six trial glasses near their measured densities. So fast a quench leaves more disorder than a real glass has, and the composition may really crystallise or unmix. VASP then calculated the cells in r²SCAN+rVV10 at one k-point, without spin. A learned potential proposes how the ions follow a strain or a field, and directions in which it slides are pinned. That can leave one cell's modulus a fifth too high. The moduli are Voigt's averages, an upper bound. Neighbours are counted within 0.4 Å of the sum of their covalent radii but not across four-membered rings, and their means are over the atoms. The mean bond length averages each kind of bond's median. The formation energy is from the elements' crystals and molecules, with no correction. The electrons' responses are plain r²SCAN's. The spectrum is of independent electrons on a finer mesh, with the empty bands raised by HSE06's shift. Tauc's line is fitted where α is 100,000 to 400,000 per cm. The index is at 1550 nm, from that spectrum alone. The index leaves out the defects' absorption, below the Tauc gap or under 0.25 eV in r²SCAN. A nearly gapless cell's index can be a fifth from the others'.", "check_against_measurements": {"summary": "Against measurements on chalcogenide films and glasses, this method's mean error, and its root-mean-square error in a change, were: density 3% low and 4% (32 cases, and 1 with no value); Young's modulus 14% low and 20% (32 cases); index 7% high and 11% (18 cases); dielectric constant κ 4% high and 24% (8 cases, and 2 with no value); Tauc gap 22% low and 29% (27 cases). Over amorphous materials of all sorts, they were 1% high and 2% for 50 bond lengths, and 1% high and 13% for 53 coordination numbers. Between like materials the Tauc gap did no better than predicting no change. There were too few cases to judge dielectric constant κ. No formation energy or thermal conductivity was compared.", "properties": {"density": {"bar": "met", "least_change_taken_as_resolved": "10%"}, "Young's modulus": {"bar": "missed, with an error in a change of 20%, against a bar of 13% and 44% for predicting no change", "least_change_taken_as_resolved": "22%"}, "refractive index": {"bar": "missed, with an error in a change of 11%, against a bar of 3.5% and 22% for predicting no change", "least_change_taken_as_resolved": "13%"}, "mean bond length": {"bar": "missed, with an error in a change of 2.7% among films, against a bar of 2% and 22% for predicting no change", "least_change_taken_as_resolved": "4%"}, "mean coordination number": {"bar": "missed, with an error in a change of 13% (15% among films), against a bar of 10% and 69% for predicting no change", "least_change_taken_as_resolved": "17%"}}, "failed": {"Tauc gap, between like materials": "an error in a change of 29%, against a bar of 9% and 24% for predicting no change"}}, "atoms_in_the_cell": {"As": 36, "Se": 64}, "density_g_per_cm3": 4.445, "youngs_modulus_gpa": 15.463, "mean_coordination": 2.36, "mean_bond_length_angstrom": 2.419, "formation_energy_ev_per_atom": -0.023, "static_dielectric_constant": 11.487, "refractive_index": 2.843, "tauc_gap_ev": 1.484, "bulk_modulus_gpa": 12.95, "shear_modulus_gpa": 5.943, "electronic_dielectric_constant": 7.735, "hse06_gap_between_levels_at_gamma_ev": 1.453, "failures": [], "structure_from_the_learned_potential": {"cubic_cell_side_angstrom": 14.238, "positions_angstrom": {"As": [[10.977, 0.034, 5.193], [12.429, 8.69, 5.095], [3.069, 13.261, 11.724], [8.856, 11.263, 7.846], [12.34, 7.802, 11.852], [10.757, 4.432, 7.126], [5.92, 0.569, 9.925], [6.852, 8.387, 0.168], [3.489, 0.615, 5.18], [13.987, 4.899, 1.374], [6.621, 0.631, 6.371], [13.612, 2.663, 0.222], [7.29, 4.403, 10.576], [0.318, 5.921, 4.591], [0.247, 10.237, 12.664], [4.5, 5.422, 8.492], [5.086, 5.674, 4.243], [2.696, 12.206, 2.785], [6.008, 12.676, 1.361], [13.797, 4.221, 11.309], [2.626, 7.986, 6.156], [9.36, 0.672, 1.072], [10.707, 4.087, 14.03], [0.766, 9.374, 2.898], [5.864, 2.455, 3.407], [3.743, 10.548, 8.824], [11.408, 2.997, 3.867], [9.75, 10.344, 11.522], [10.547, 5.353, 10.995], [14.218, 4.032, 7.884], [4.365, 3.866, 12.493], [11.266, 10.897, 5.34], [11.571, 13.05, 13.022], [3.965, 7.308, 11.342], [1.982, 14.001, 8.308], [3.683, 10.207, 13.666]], "Se": [[12.55, 1.811, 5.671], [1.566, 13.771, 4.223], [12.727, 8.614, 2.687], [3.799, 3.107, 0.476], [4.868, 9.219, 1.309], [12.511, 9.295, 13.752], [8.646, 9.91, 0.732], [8.32, 0.1, 9.783], [9.362, 1.677, 4.422], [11.642, 5.529, 1.489], [12.148, 13.686, 3.179], [7.954, 10.412, 9.902], [9.704, 7.137, 9.555], [5.456, 13.499, 7.934], [2.376, 8.604, 8.609], [3.51, 2.641, 3.884], [13.858, 9.173, 10.588], [3.894, 9.913, 5.386], [2.225, 6.776, 3.498], [11.143, 10.466, 7.772], [5.004, 9.414, 11.79], [12.546, 5.764, 8.085], [5.698, 7.124, 9.659], [2.92, 11.592, 6.744], [0.369, 9.782, 5.309], [2.634, 0.922, 10.276], [6.547, 2.827, 12.252], [9.294, 5.839, 13.002], [0.504, 1.174, 1.51], [2.099, 11.495, 10.339], [13.039, 0.948, 10.18], [1.304, 4.767, 9.75], [13.762, 13.794, 8.471], [6.856, 4.13, 4.838], [10.779, 11.918, 2.522], [9.064, 10.151, 4.644], [4.982, 6.834, 6.466], [1.848, 8.645, 13.628], [5.617, 4.1, 1.628], [0.589, 11.637, 1.77], [10.047, 0.693, 12.987], [8.652, 1.083, 7.645], [13.595, 14.183, 12.244], [6.107, 3.641, 8.548], [11.127, 12.179, 10.825], [13.909, 6.179, 12.72], [10.864, 5.141, 4.835], [2.329, 1.722, 6.974], [6.903, 0.6, 0.817], [0.118, 3.782, 3.481], [7.962, 9.418, 6.601], [3.772, 13.624, 1.119], [8.452, 11.468, 13.244], [7.729, 6.987, 1.947], [9.031, 3.096, 1.207], [1.052, 3.053, 12.753], [5.855, 12.294, 3.823], [1.613, 5.035, 6.429], [7.654, 13.096, 5.067], [6.533, 7.608, 3.853], [8.984, 6.026, 7.631], [9.44, 3.356, 10.251], [5.001, 6.088, 13.177], [5.465, 12.972, 11.434]]}}, "structure_relaxed_by_dft": {"cubic_cell_side_angstrom": 14.254, "positions_angstrom": {"As": [[11.009, 0.055, 5.246], [12.393, 8.449, 5.278], [2.932, 13.365, 11.666], [8.882, 11.194, 7.899], [12.474, 7.673, 11.754], [10.853, 4.286, 6.959], [5.904, 0.532, 9.937], [6.715, 8.385, 0.119], [3.494, 0.37, 5.063], [14.13, 4.771, 1.213], [6.627, 0.563, 6.357], [13.606, 2.502, 0.165], [7.318, 4.493, 10.655], [0.244, 5.897, 4.593], [0.055, 10.357, 12.667], [4.49, 5.444, 8.622], [5.152, 5.654, 4.411], [2.537, 12.459, 1.974], [6.256, 12.735, 1.393], [13.894, 4.165, 11.286], [2.978, 7.95, 6.351], [9.755, 0.502, 1.286], [10.712, 4.285, 14.143], [0.902, 9.276, 3.407], [5.807, 2.377, 3.421], [3.688, 10.672, 8.83], [11.28, 2.947, 3.582], [9.693, 10.248, 11.542], [10.596, 5.257, 10.949], [0.072, 3.99, 7.773], [4.215, 4.126, 12.633], [11.489, 10.704, 5.617], [11.663, 12.944, 12.961], [3.622, 7.498, 11.578], [1.767, 13.919, 8.235], [3.66, 10.446, 13.797]], "Se": [[12.631, 1.814, 5.395], [1.664, 13.403, 4.03], [12.83, 8.83, 2.907], [3.686, 3.254, 0.571], [4.841, 9.328, 1.37], [12.437, 9.14, 13.658], [8.601, 9.764, 0.716], [8.268, 14.193, 9.763], [9.375, 1.569, 4.299], [11.91, 5.704, 1.447], [12.081, 13.584, 3.162], [7.877, 10.326, 9.91], [9.698, 6.967, 9.436], [5.391, 13.522, 7.933], [2.498, 8.545, 8.621], [3.461, 2.515, 3.957], [14.033, 9.149, 10.612], [4.004, 10.003, 5.495], [1.893, 7.028, 3.234], [11.199, 10.321, 7.945], [4.818, 9.578, 11.84], [12.639, 5.691, 7.899], [5.549, 6.937, 10.171], [2.791, 11.604, 6.751], [0.384, 9.337, 5.779], [2.537, 0.949, 10.083], [6.469, 3.242, 12.538], [9.532, 6.099, 12.956], [0.805, 1.311, 1.648], [1.961, 11.557, 10.33], [12.926, 1.0, 10.093], [1.37, 4.686, 9.695], [13.564, 13.827, 8.385], [6.86, 4.057, 4.863], [10.348, 12.435, 2.062], [9.288, 10.055, 4.697], [5.311, 6.872, 6.695], [1.711, 9.026, 13.91], [5.571, 4.133, 1.761], [0.681, 13.331, 0.691], [10.189, 0.549, 13.1], [8.554, 1.16, 7.781], [13.614, 14.118, 12.052], [6.041, 3.642, 8.711], [11.103, 12.063, 10.785], [14.13, 6.135, 12.666], [10.755, 5.036, 4.683], [2.08, 1.457, 6.674], [7.305, 0.609, 1.086], [0.164, 3.8, 3.43], [8.128, 9.322, 6.588], [4.202, 14.055, 1.252], [8.506, 11.422, 13.304], [7.585, 6.886, 1.856], [9.119, 3.447, 1.366], [1.057, 2.895, 12.744], [6.134, 12.02, 3.777], [1.72, 5.05, 6.332], [7.718, 12.984, 5.184], [6.6, 7.568, 3.862], [9.025, 5.786, 7.544], [9.383, 3.241, 10.479], [4.276, 6.339, 13.605], [5.319, 13.002, 11.474]]}}, "run_times": ["melt and quench on a learned NEP in LAMMPS, and an anneal on PET-MAD-S 1.6, 6 runs (100 atoms): 827 to 885 s each on 4 vCPUs (AMD EPYC, Intel Xeon).", "r²SCAN+rVV10 relaxation in VASP, 6 runs (100 atoms): 486 to 1,568 s each on 16 vCPUs (AMD EPYC).", "r²SCAN response to a field in VASP, 4 runs (100 atoms): 965 to 2,061 s each on 16 vCPUs (AMD EPYC).", "r²SCAN+rVV10 force constants in VASP, 4 runs (100 atoms): 371 to 847 s each on 16 vCPUs (AMD EPYC, Intel Xeon).", "r²SCAN+rVV10 elastic constants in VASP, 6 runs (100 atoms): 605 to 753 s each on 16 vCPUs (AMD EPYC, Intel Xeon).", "HSE06 levels in VASP, 4 runs (100 atoms): 133 to 297 s each on 16 vCPUs (AMD EPYC).", "r²SCAN optical spectrum in VASP, 4 runs (100 atoms): 310 to 749 s each on 16 vCPUs (AMD EPYC, Intel Xeon)."]}